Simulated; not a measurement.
{"formula": "Rb2EuCl5", "space_group": "Pnma", "property": "electric field gradients and quadrupole couplings", "method": {"name": "r²SCAN+rVV10", "program": "dft", "known_error": "In our tests on 74 crystals, none a known magnet or with a U, 83 quadrupole couplings lay typically 10% from the measured ones, but small ones can be far off, and in four salts with nearly degenerate d orbitals Fe's Mössbauer splittings were mostly 1.6 to 3 times too large."}, "notes": ["The gradients are for atoms at rest. Vzz is the tensor's principal value of largest size. A coupling is the size of eQVzz/h, for the isotope's tabulated quadrupole moment Q (Stone, IAEA, INDC(NDS)-0833, 2021). A site's number counts its element's sites in the structure's order.", "Spin–orbit coupling is left out, which can move the gradients at and beside Eu. In our tests it moved some heavy elements' by next to nothing, and Bi's in Bi₂Se₃ by over half.", "The gradients are those of the magnetic state, whose order, uneven filling of the orbitals or slight distortion can give a site a gradient or an asymmetry that the structure's symmetry forbids. Where it makes a site's atoms differ, the largest is given. An NQR line leaves out the hyperfine field of that order, which would split it.", "The remaining notes are on the crystal's structure and ground state.", "r²SCAN puts Eu's filled 4f levels too high, which narrows the gap of a compound of divalent Eu or closes it, and its volume can be 5% too small. It also binds trivalent Eu too weakly, by about 0.6 eV for each Eu atom beyond its usual error, in our test against measurement.", "Beside the open 4f shell of trivalent Ce, Eu or Yb, the gap in r²SCAN+rVV10 usually opens at the 4f levels, and was 4 to 8 times too narrow in our tests on five oxides.", "r²SCAN+rVV10 can choose the wrong magnetic order, or give one to a crystal that really has none."], "caution": "Some of these results are doubtful; see the notes after them.", "structure": {"cell": {"a": 12.888, "b": 8.897, "c": 8.012}, "sites": [["Rb", "8d", 0.1688, 0.0082, 0.0659], ["Eu", "4c", 0.0035, 0.25, 0.565], ["Cl", "4c", 0.0087, 0.25, 0.9115], ["Cl", "4c", 0.1824, 0.25, 0.3883], ["Cl", "4c", 0.2993, 0.25, 0.85], ["Cl", "8d", 0.0718, 0.5411, 0.6669]], "relaxed_in": "r²SCAN+rVV10", "starting_structure": "a calculated one from the Materials Project"}, "values": {"sites": {"Rb": {"Vzz_1e21_V_per_m2": -2.11, "asymmetry": 0.99, "isotope": "87Rb", "quadrupole_coupling_size_MHz": 6.83, "highest_NQR_line_MHz": 3.93}, "Eu": {"Vzz_1e21_V_per_m2": null}, "Cl1": {"Vzz_1e21_V_per_m2": 5.0, "asymmetry": 0.15, "Vzz_axis": "towards a neighbouring Eu", "isotope": "35Cl", "quadrupole_coupling_size_MHz": 9.88, "highest_NQR_line_MHz": 4.96}, "Cl2": {"Vzz_1e21_V_per_m2": 4.12, "asymmetry": 0.17, "Vzz_axis": "at 17° to its shortest bond (to Eu)", "isotope": "35Cl", "quadrupole_coupling_size_MHz": 8.15, "highest_NQR_line_MHz": 4.09}, "Cl3": {"Vzz_1e21_V_per_m2": 5.56, "asymmetry": 0.51, "Vzz_axis": "towards a neighbouring Eu", "isotope": "35Cl", "quadrupole_coupling_size_MHz": 11.0, "highest_NQR_line_MHz": 5.72}, "Cl4": {"Vzz_1e21_V_per_m2": 2.97, "asymmetry": 0.98, "isotope": "35Cl", "quadrupole_coupling_size_MHz": 5.87, "highest_NQR_line_MHz": 3.37}}}, "ground_state": {"method": "r²SCAN+rVV10", "program": "dft", "energy_above_hull_meV_per_atom": 0, "magnetic_order": "ferromagnetic", "kind_of_order_is_decided_in_this_method": false}, "notes_on_the_results": {"notes": ["In 10²¹ V/m², Vzz comes out as −4.92 (asymmetry 0.39) at Eu. That isn't given as a value, since the f shell isn't half full, and this calculation can't be relied on for which of its orbitals are filled.", "By Löwdin's projections, Cl1's p orbital along the axis of Vzz holds 1.81 electrons, and the two across it 1.90 each on average; Cl2's p orbital along the axis of Vzz holds 1.81 electrons, and the two across it 1.89 each on average; Cl3's p orbital along the axis of Vzz holds 1.79 electrons, and the two across it 1.90 each on average. These counts move charge from anions to cations, so they compare only between sites with like neighbours, and to about 0.03 electron. In our tests an imbalance of under 0.2 electron followed the gradient poorly.", "Where the asymmetry is near 1, Vzz's sign and axis say little.", "The remaining notes are on the crystal's structure and ground state.", "Its Eu has a moment of about 6 μB, which marks it as trivalent, or nearly so. The real trivalent ion has no moment in its ground state, since its orbital moment, which is left out here, cancels its spin. r²SCAN+rVV10 also puts its one empty majority-spin 4f level at or just above the Fermi level, which closes any real gap or makes it far too narrow.", "The magnetic order is undecided, since the lowest states are too close to rank with confidence."]}, "run_times": {"this_property": ["r²SCAN+rVV10 single point with electric field gradients (32 atoms, 64 k-points, spin-polarised): 3.2 min on 16 vCPUs (Intel Xeon).", "r²SCAN+rVV10 single point (32 atoms, 64 k-points, spin-polarised): 2.9 min on 16 vCPUs (Intel Xeon).", "Together these used 98 vCPU-minutes."]}}